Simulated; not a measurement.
{"formula": "KCuO", "space_group": "I4/mmm", "property": "second-order optical susceptibility", "method": {"name": "the symmetry of the structure as r²SCAN relaxed it, within 0.03 Å", "program": "dft", "known_error": "It is exact for that structure, but the relaxation can lose a weak distortion, and can't find one that the starting structure's symmetry forbids."}, "notes": ["The remaining notes are on the crystal's structure and ground state.", "r²SCAN puts Cu's and Ag's filled d levels too high, so such a compound's gap is typically 0.8 to 1.5 eV too narrow, and can close."], "structure": {"cell": {"a": 9.247, "c": 5.486}, "sites": [["K", "8i", 0.3105, 0, 0], ["Cu", "8h", 0.3608, 0.3608, 0], ["O", "8j", 0.2218, 0.5, 0]], "relaxed_in": "r²SCAN", "starting_structure": "a calculated one from the Materials Project"}, "values": {"powder_d_pm_per_V": 0.0, "largest_d_with_pump_and_harmonic_polarised_alike_pm_per_V": 0.0}, "ground_state": {"method": "r²SCAN", "program": "dft", "energy_above_hull_meV_per_atom": 0, "magnetic_order": "none"}, "notes_on_the_results": {"notes": ["It is zero, since the crystal has an inversion centre.", "The remaining notes are on the crystal's structure and ground state.", "The crystal's relaxation began in space group I-4m2 with 12 atoms in the primitive cell, and ended within 0.03 Å of the higher symmetry of space group I4/mmm."]}}